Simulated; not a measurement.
{"formula": "FeNi4Pt", "space_group": "Cmmm", "property": "Bader charges", "method": {"name": "r²SCAN, with Bader's analysis of the density", "program": "our DFT code", "known_error": "In our tests on over 100 crystals, our DFT code's and VASP's mean charges of an element differed by 0.01 e in the median, and by about 0.3 e at most, in perchlorates, where our DFT code's match a calculation with all the electrons."}, "notes": ["A Bader charge is not an oxidation state: in a salt it's usually smaller, and in an alloy it also counts how the atoms share the space.", "Our own script averages the atoms' charges, and gives any maximum of the density on a bond between two like atoms of a non-metal or metalloid to those atoms.", "Electrons between the atoms, as in an electride, count as an atom's unless the density has a maximum there.", "The values leave out spin–orbit coupling.", "The remaining notes are on the crystal's structure and ground state.", "r²SCAN puts the magnetic metals Cr, Fe and Co too low in energy beside many of their compounds, so one that has been made can seem unstable, most of all where that element is among its competing phases.", "r²SCAN can give a metal moments that are too large, or that the real one lacks, and can choose the wrong order."], "structure": {"cell": {"a": 3.614, "b": 10.683, "c": 3.634}, "sites": [["Fe", "2a", 0, 0, 0], ["Ni", "4i", 0, 0.3303, 0], ["Ni", "4j", 0, 0.1719, 0.5], ["Pt", "2c", 0.5, 0, 0.5]], "relaxed_in": "r²SCAN", "starting_structure": "a calculated one from the Alexandria database"}, "values": {"mean_charges_e": {"Fe": 0.74, "Ni": 0.03, "Pt": -0.88}, "mean_basin_volumes_Å3": {"Fe": 9.7, "Ni": 10.9, "Pt": 17.0}}, "ground_state": {"method": "r²SCAN", "program": "our DFT code", "energy_above_hull_meV_per_atom": 26, "magnetic_order": "ferromagnetic"}, "run_times": {"this_property": ["Our DFT code, r²SCAN single point with Bader charges (6 atoms, 1,344 k-points, spin-polarised): 2.2 min on 4 vCPUs (AMD EPYC)."]}}